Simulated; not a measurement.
{"film": "amorphous Ga–Zn oxide (Ga:Zn = 1:1)", "defect": "an added water molecule", "method": "Plane-wave PAW DFT in our DFT code, at the one k-point (¼, ¼, ¼) and at the film's own fixed lattice. r²SCAN found the structures, with the middle of a smooth cutoff at 330 eV in the searches and then at 540 eV. HSE06, DD-PBE0 and HISS are single points at those structures, at 510 eV. DD-PBE0 has 1/ε∞ = 0.306 of exact exchange, by the film's calculated ε∞, and HISS is a double range-separated hybrid. An even number of electrons was relaxed without spin, and then tested for a lower magnetic state in r²SCAN, but not in the hybrids. \"HSE06, relaxed\" is no single point, but has each structure converged again in HSE06. At each charge DFT relaxed starting structures about the site. Where a first round of those gave a form of the wanted sort, with an even number of electrons, a learned potential proposed more. The lowest form of that sort was taken, which needn't be the lowest in the cell. Where hops were searched, it then settled, step by step, into any lower minimum that it reaches with its charge kept, either over less than 0.2 eV or, if that minimum is no hop away, by a way no higher than its lowest hop. The film wasn't annealed about it. Only the neutral molecule was searched, whole or split into two hydroxyls. For those, each H in turn was also tried on every O within 6 Å of the chosen one, so they needn't be neighbours. The first starts lay within about 3.5 Å of the chosen O, and were followed wherever they relaxed to. No dispersion correction was added, which would lower a molecule's energy in the film. Its turning and rattling are treated as harmonic vibrations, which is crude in a wide void. A formation energy counts from the free molecule at rest. A site that has no such form, as one that traps nothing, has no value. Two sites that lead to one form count once. Each quantity is over the sites that have it in all the methods shown, if there are at least four, and a method that lacks over a fifth of its sites isn't shown. Any groups are by the metals about the defect's anion, or for a level or a filling about the O that was taken out.", "film's_making": "The film is modelled by 8 cubic, periodic and stoichiometric cells of 162 atoms, with no surface and no hydrogen of their own. A learned potential cooled each from a melt, at 10 K/ps from 1,900 to 700 K, at no pressure. r²SCAN relaxed the cells to zero pressure, though a cube keeps a shear stress of about 1 GPa, and aged them: it put a vacancy (neutral, and +2) or a proton at each O, or a hydride beside each metal atom, relaxed, undid that and relaxed again, and kept any form that was over 0.04 eV lower with no O–O or metal–metal bond. A wider search can still find lower ones. A sputtered or ALD film isn't made so, and its structure may differ.", "known_errors": {"levels": "At 30 sites of ten such defects in three compositions, r²SCAN's search was repeated with up to twice the starts and other random shakes. Of their 55 forms, 51 kept their energy within 0.05 eV. The other four differed by 0.3 to 0.5 eV (20 to 35% of r²SCAN's mean gap), two each way, so a search can miss a lower form. In cells four times as large, relaxed again in r²SCAN at the lower cutoff and with no new search, 55 formation energies moved by 0.13 eV, and 39 levels by 0.12 (root mean squares; both about 9% of that gap). Those of charged added O, of two holes and of two trapped electrons moved by up to 0.5. At the same structures, 16 r²SCAN levels differed in VASP by 0.04 eV, and 47 formation energies by 0.08 (root mean squares; 3 and 6% of that gap)."}, "lab_check": {"levels": "No energy or level of this defect in an amorphous film was compared with a measurement, so those and their trends with composition are unchecked. In crystals, the enthalpies of making Zn(OH)₂, GaOOH and In(OH)₃ from their metals' oxides and water vapour were compared with measured ones, at 298 K and with r²SCAN's harmonic modes. HSE06's were 20% off (0.14 eV for each H₂O; a root mean square), within our bar of 0.2 eV, DD-PBE0's 19%, HISS's 18% and r²SCAN's 6%. HSE06's changes between metals were off by 97% of the measured changes (0.2 eV), which misses our bar of 50%, mostly as it binds GaOOH's water too weakly. The other hybrids' were about as far off, and r²SCAN's by 25%."}, "density_g/cm³": 5.17, "sites": "8 in 8 cells, each an O that was chosen beside its cell's widest void", "mean_gap_eV": {"r²SCAN": 1.71, "HSE06": 2.94, "DD-PBE0": 4.21, "HISS": 3.86, "HSE06, relaxed": 2.97}, "the formation energy at charge 0, as two hydroxyls, in eV": {"sites": 8, "mean": {"r²SCAN": -1.0, "HSE06": -0.69, "DD-PBE0": -0.76, "HISS": -0.85, "HSE06, relaxed": -0.69}, "standard_deviation": {"r²SCAN": 0.44, "HSE06": 0.44, "DD-PBE0": 0.46, "HISS": 0.5, "HSE06, relaxed": 0.44}, "least": {"r²SCAN": -1.71, "HSE06": -1.39, "DD-PBE0": -1.49, "HISS": -1.62, "HSE06, relaxed": -1.39}, "most": {"r²SCAN": -0.59, "HSE06": -0.25, "DD-PBE0": -0.29, "HISS": -0.31, "HSE06, relaxed": -0.25}}, "the formation energy at charge 0, as a whole molecule, in eV": {"sites": 8, "mean": {"r²SCAN": -0.66, "HSE06": -0.34, "DD-PBE0": -0.38, "HISS": -0.44, "HSE06, relaxed": -0.34}, "standard_deviation": {"r²SCAN": 0.21, "HSE06": 0.21, "DD-PBE0": 0.19, "HISS": 0.2, "HSE06, relaxed": 0.21}, "least": {"r²SCAN": -0.92, "HSE06": -0.54, "DD-PBE0": -0.57, "HISS": -0.63, "HSE06, relaxed": -0.55}, "most": {"r²SCAN": -0.33, "HSE06": -0.03, "DD-PBE0": -0.09, "HISS": -0.18, "HSE06, relaxed": -0.03}}, "the energy of the lowest two hydroxyls over the lowest whole molecule's, in eV": {"sites": 8, "mean": {"r²SCAN": -0.34, "HSE06": -0.35, "DD-PBE0": -0.37, "HISS": -0.41, "HSE06, relaxed": -0.35}, "standard_deviation": {"r²SCAN": 0.28, "HSE06": 0.29, "DD-PBE0": 0.32, "HISS": 0.38, "HSE06, relaxed": 0.29}, "least": {"r²SCAN": -0.79, "HSE06": -0.85, "DD-PBE0": -0.92, "HISS": -1.0, "HSE06, relaxed": -0.85}, "most": {"r²SCAN": -0.02, "HSE06": -0.05, "DD-PBE0": -0.06, "HISS": -0.08, "HSE06, relaxed": -0.05}}}